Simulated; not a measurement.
{"formula": "Tl3Ce3HfS8", "space_group": "R-3m", "property": "refractive index and optical absorption", "method": {"name": "r²SCAN+rVV10 by independent particles, moved to HSE06's gap, without excitons, local fields, phonons or spin–orbit coupling", "program": "dft", "known_error": "We have no test on magnets, and in our tests on 54 other crystals with direct gaps over 1.2 eV, it missed the refractive index measured below the gap by 3% on average."}, "notes": ["Spin–orbit coupling, which is left out, splits a partly filled f shell, and may change the gap and this spectrum markedly.", "The onsets share the error of HSE06's gap. We have no test on such magnets, and in our tests on 44 magnetic insulators of 3d metals HSE06 missed the measured gap by 0.7 eV on average.", "The remaining notes are on the crystal's structure and ground state.", "r²SCAN leaves the 4f electron of trivalent Ce at the Fermi level, which can make an insulator a metal. A partly filled 4f shell has several states in r²SCAN, and a calculation can end in one that is up to 0.1 eV per atom above the lowest.", "Beside the open 4f shell of trivalent Ce, Eu or Yb, the gap in r²SCAN+rVV10 usually opens at the 4f levels, and was 4 to 8 times too narrow in our tests on five oxides.", "r²SCAN+rVV10 can choose the wrong magnetic order, or give one to a crystal that really has none."], "caution": "Some of these results are doubtful; see the notes after them.", "structure": {"cell": {"a": 8.161, "c": 22.329}, "sites": [["Tl", "9d", 0.5, 0, 0.5], ["Ce", "9e", 0.5, 0, 0], ["Hf", "3a", 0, 0, 0], ["S", "6c", 0, 0, 0.264], ["S", "18h", 0.1515, 0.8485, 0.0647]], "relaxed_in": "r²SCAN+rVV10", "starting_structure": "a calculated one from the Alexandria database"}, "values": {"refractive_index_at_long_wavelengths": 2.37, "electronic_permittivity": 5.64, "refractive_index_at_589_nm": 2.52, "refractive_index_at_589_nm_by_polarisation": {"across c": 2.54, "along c": 2.49}, "birefringence_at_long_wavelengths": 0.008, "birefringence_at_589_nm": 0.049, "abbe_number": null, "onset_of_direct_absorption_at_1_per_μm_eV": 2.1, "onset_above_band_gap_eV": 0.13, "onset_of_direct_absorption_at_10_per_μm_eV": 4.12, "direct_absorption_at_589_nm_per_μm": 1.0, "efficiency_of_an_ideal_solar_cell_0.5_μm_thick_by_direct_absorption_percent": 15.0}, "ground_state": {"method": "r²SCAN+rVV10", "program": "dft", "energy_above_hull_meV_per_atom": 46, "magnetic_order": "antiferromagnetic", "kind_of_order_is_decided_in_this_method": false}, "notes_on_the_results": {"notes": ["Every transition is moved up by 1.43 eV, which makes the least direct gap 1.97 eV, as in HSE06. That is also its band gap.", "The transition across r²SCAN+rVV10's least direct gap is weak: its Kane energy 2|p|²/m is 0.02 eV, as a mean over polarisations (0.02 across c and 0.00 along c). That is summed over the 2 transitions within about 0.03 eV of the lowest. The first transition at that point whose mean Kane energy is 1 eV or more lies 2.08 eV higher.", "Some polarisation reaches 1 per μm at 2.04 eV, and at 2.77 eV all of them do, a spread of 0.73 eV. By axis, it is first reached at 2.06 eV across c and 2.76 eV along c. In between, the strongest absorption falls back to 0.99 per μm, at 2.66 eV.", "Up to 9 eV, the mean ε₂, smoothed by 0.1 eV, has peaks of 0.33 at 2.5 eV, 9.3 at 5.7 eV and 9.2 at 7.1 eV.", "Light of 589 nm lies above the direct gap, so the index there is the real part of a complex one, which we haven't tested and which can change fast with the wavelength. The mean index rises by 0.0240 from 656 to 486 nm, for an Abbe number of 63.4, which doesn't count, since the crystal absorbs at or near those wavelengths.", "Sunlight (AM1.5G) offers 15.3 mA/cm² above the band gap of 1.97 eV, of which a film 500 nm thick on a mirror, with no reflection at its front, absorbs 9.8. With only the radiative loss of a perfect absorber with that gap, a film's efficiency would be 15.0%. That is as uncertain as the absorption near the edge.", "The shift exceeds the gap that it corrects, so the strength of the absorption near the edge is uncertain. Where that absorption is strong, the index is uncertain too, even at long wavelengths. In a magnet one shift for all transitions is crude, and those within an ion's own shell, which colour many such crystals, are missing. With Tl, spin–orbit coupling could lower the edge by anything from almost nothing to about 1.2 eV, and no value from this spectrum is corrected for that. If p, d or f levels of Tl form a band edge, spin–orbit coupling mixes them, which can brighten a weak or forbidden transition, though not one that parity forbids, and can shrink the spread between polarisations. r²SCAN+rVV10 misplaces the f levels of Ce, so the transitions from or to them are unreliable.", "The order of its spins splits polarisations that the given structure makes alike, so the spread of the onsets is unsure, and the birefringence may owe something to that order.", "The remaining notes are on the crystal's structure and ground state.", "The magnetic order is undecided, since the lowest states are too close to rank with confidence.", "The magnetic order is in doubt, since the runs that ranked the orders may have filled the orbitals differently.", "The ground state's band edges weren't searched for again with spin–orbit coupling, so its gap with that may be too wide."]}, "run_times": {"this_property": ["HSE06 single point with band energies, with its SCF unconverged (30 atoms, 8 k-points, bands at 5 k-points, spin-polarised): 3.9 min on 32 vCPUs (Intel Xeon).", "HSE06 single point with band energies (30 atoms, 8 k-points, bands at 5 k-points, spin-polarised): 39 min on 32 vCPUs (Intel Xeon).", "r²SCAN+rVV10 single point with independent-particle optics, with its SCF unconverged, 2 runs (30 atoms, 54 k-points, 233 empty bands, spin-polarised): 19 to 26 min each on 16 vCPUs (Intel Xeon).", "r²SCAN+rVV10 single point with independent-particle optics (30 atoms, 54 k-points, 233 empty bands, k·p interpolation between the k-points, spin-polarised): 2.8 h on 32 vCPUs (Intel Xeon).", "r²SCAN+rVV10 single point with independent-particle optics (30 atoms, 54 k-points, 1 k-point for the optics, 129 empty bands, spin-polarised): 36 min on 16 vCPUs (Intel Xeon).", "Together these used 135 vCPU-hours."]}}